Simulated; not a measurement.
{"conductor": "Ru (hcp)", "boundary": "(20-25)[1-210] symmetric tilt boundary", "disorientation_deg": 72, "series": ["The resistance of grain boundaries in Ru (hcp): symmetric tilt about [1-210]", "The resistance of the (20-25)[1-210] symmetric tilt boundary in hcp conductors"], "method": "Landauer transmission at zero bias between two semi-infinite perfect crystals, from plane-wave PAW DFT in our DFT code, in r²SCAN, PBEsol and LAK (the meta-GGA of Lebeda, Aschebrock and Kümmel), all on one structure. The junction's potential comes from a slab of 160 atoms, with about 15 Å or more of each crystal, k-points that span 38 Å or more, a Gaussian smearing of 0.1 eV and no search for lower electronic states. The program then solved that slab again with Fermi–Dirac occupations at 300 K, on k-points that it chose for an error of 1% in the resistance (183 inequivalent ones in r²SCAN, where the table of runs counts the first run's). Each crystal's potential comes from a bulk run of its own. The plane waves fade out smoothly around 450 eV in r²SCAN, 360 eV in PBEsol and 570 eV in LAK. The conductance per area, G, is averaged over the electrons' energies at 300 K, with the atoms at rest, and is summed over 488 inequivalent k-points in r²SCAN, which the program refined. With G₁ and G₂ the perfect crystals' ballistic conductances, the specific resistance is 1/G − (1/G₁ + 1/G₂)/2, a formula that takes the arriving electrons' directions to be randomised. 1 fΩ m² is 10⁻¹⁵ Ω m².", "structure_found_by": "The clean boundary is flat, ordered and at 0 K. 5,136 trials on interatomic potentials, ranked by the learned potential PET-MAD, proposed its forms. r²SCAN relaxed the best in a periodic bicrystal, whose boundaries are about 13 Å apart, and this is the lowest that ended soundly, or the simplest that ties with it. It was then set between two perfect crystals at r²SCAN's lattice, which were held at the offset of that bicrystal's grains, and r²SCAN relaxed the 25 Å between them again, in a slab with about 7 Å or more of each.", "tests": "On 15 ordered grain boundaries in 11 conductors, 25 Å of each crystal in the slab changed the resistance by at most 0.5%. Relaxing a region about 10 Å thicker around each of those boundaries changed its resistance by at most 2%. As a second code, SIESTA with TBtrans repeated 200 of our smaller ordered boundaries in PBEsol, on the same structures and by the same formula. Of those, 95 had a guest, and 183 were drawn at random. It gave no result on 2 more. Our DFT code's whole resistance differed from SIESTA's by a median 1.3%, and by at most 20%.", "lab_check": "This method missed its lab check. As a share of what measured polycrystals show for each boundary crossed, which is itself uncertain by up to twofold, the median resistance of clean coincidence boundaries was about 90% in Al, 20% in Cu and 20% in Ni. Against less certain measurements it was about 50% in Au and 80% in Mo. Aluminium's coherent twin resisted 9 times as much as in its one measurement, in each of two programs. Earlier studies by this method missed too, as real boundaries in bulk metals resisted more than the calculated ones.", "doubts": ["Some of these results are doubtful; see the notes after them."], "results": {"r²SCAN": {"specific_resistance_fOhm_m2": 0.455, "conductance_per_fOhm_m2": 0.9752, "perfect_crystal's_ballistic_conductance_per_fOhm_m2": 1.75, "percent_of_channels_reflected": 44.4, "program's_estimate_of_the_k_sum's_error_in_the_conductance_percent": 0.9}, "PBEsol": {"specific_resistance_fOhm_m2": 0.455, "conductance_per_fOhm_m2": 0.9721, "perfect_crystal's_ballistic_conductance_per_fOhm_m2": 1.74, "percent_of_channels_reflected": 44.2, "program's_estimate_of_the_k_sum's_error_in_the_conductance_percent": 0.9}, "LAK": {"specific_resistance_fOhm_m2": 0.456, "conductance_per_fOhm_m2": 0.9765, "perfect_crystal's_ballistic_conductance_per_fOhm_m2": 1.76, "percent_of_channels_reflected": 44.5, "program's_estimate_of_the_k_sum's_error_in_the_conductance_percent": 0.9}}, "range_across_methods_as_percent_of_their_mean": 0.2, "resistivity_that_one_such_boundary_across_a_line_every_10_nm_would_add_uOhm_cm": {"r²SCAN": 4.55, "PBEsol": 4.55, "LAK": 4.56}, "copper_calculated_likewise": {"boundary": "Σ5 (210)[001] symmetric tilt boundary", "specific_resistance_fOhm_m2": {"r²SCAN": 0.142, "PBEsol": 0.14, "LAK": 0.146}, "this_boundary's_over_that": {"r²SCAN": 3.2, "PBEsol": 3.2, "LAK": 3.1}}, "the_boundary": {"about": "In r²SCAN, for the clean boundary in the periodic bicrystal. A bond joins atoms within 3.24 Å. An atom is disturbed if its neighbours lie, as a root mean square, over a tenth of the shortest bond from their places in either grain.", "lattice_constants_A": [2.704, 2.704, 4.262], "energy_J_m2": 1.592, "excess_volume_A3_per_A2": 0.17, "repeat's_area_A2": 39.2, "the_boundary's_plane_is": "a mirror", "disturbed_atoms_per_nm2": 20.4, "net_bonds_missing_per_nm2": 2.6, "shortest_distances_A": {"bicrystal": {"Ru–Ru": 2.51}, "bulk": {"Ru–Ru": 2.64}}}, "its_electrons": {"method": "r²SCAN", "percent_reflected_at_0.15_eV_below_the_Fermi_level_at_it_and_0.15_eV_above": [42, 44, 45], "least_and_most_Bader_charge_e": {"between_the_crystals": {"Ru": [-0.03, 0.02]}, "in_the_lower_crystal": {"Ru": 0.0}}}, "structure": {"repeat_in_the_plane_A": [[2.7041, 0.0, 0.0], [-1.3521, 14.4835, 0.0]], "lower_crystal": {"fills_the_heights_below_A": 0.084, "vectors_A": [[-2.7041, 0.0, 0.0], [1.3521, -14.4835, 0.0], [0.0, -6.2952, 0.6892]], "atoms_A": [["Ru", -1.352, 5.66, 3.817], ["Ru", 0.0, 5.037, 5.999]]}, "atoms_between_A": [["Ru", 1.352, 8.16, 0.38], ["Ru", 1.352, 11.94, 0.487], ["Ru", 1.352, 1.869, 1.064], ["Ru", 1.352, 5.64, 1.191], ["Ru", 0.0, 10.051, 1.747], ["Ru", 0.0, 13.839, 1.854], ["Ru", 0.0, 3.76, 2.446], ["Ru", 0.0, 7.533, 2.557], ["Ru", 1.352, 11.952, 3.107], ["Ru", 0.0, 1.263, 3.231], ["Ru", 1.352, 5.645, 3.847], ["Ru", 1.352, 9.416, 3.934], ["Ru", 0.0, 13.863, 4.474], ["Ru", 1.352, 3.154, 4.645], ["Ru", 0.0, 7.521, 5.211], ["Ru", 0.0, 11.319, 5.265], ["Ru", 0.0, 1.28, 5.867], ["Ru", 0.0, 5.016, 6.057], ["Ru", 1.352, 9.406, 6.56], ["Ru", 1.352, 13.239, 6.633], ["Ru", 1.352, 3.169, 7.35], ["Ru", 1.352, 6.881, 7.432], ["Ru", 0.0, 11.315, 7.865], ["Ru", 1.352, 0.668, 8.011], ["Ru", 0.0, 8.744, 8.703], ["Ru", 0.0, 5.067, 8.777], ["Ru", 1.352, 13.247, 9.203], ["Ru", 0.0, 2.619, 9.573], ["Ru", 1.352, 10.677, 9.988], ["Ru", 1.352, 6.868, 10.217], ["Ru", 1.352, 0.688, 10.577], ["Ru", 1.352, 4.392, 11.214], ["Ru", 0.0, 8.86, 11.287], ["Ru", 0.0, 12.593, 11.289], ["Ru", 0.0, 2.574, 12.573], ["Ru", 0.0, 6.365, 12.573], ["Ru", 1.352, 10.728, 12.573], ["Ru", 1.352, 14.45, 12.573], ["Ru", 0.0, 12.593, 13.856], ["Ru", 0.0, 8.86, 13.858], ["Ru", 1.352, 4.392, 13.932], ["Ru", 1.352, 0.688, 14.569], ["Ru", 1.352, 6.868, 14.928], ["Ru", 1.352, 10.677, 15.157], ["Ru", 0.0, 2.619, 15.573], ["Ru", 1.352, 13.247, 15.943], ["Ru", 0.0, 5.067, 16.368], ["Ru", 0.0, 8.744, 16.442], ["Ru", 1.352, 0.668, 17.135], ["Ru", 0.0, 11.315, 17.281], ["Ru", 1.352, 6.881, 17.713], ["Ru", 1.352, 3.169, 17.795], ["Ru", 1.352, 13.239, 18.512], ["Ru", 1.352, 9.406, 18.586], ["Ru", 0.0, 5.016, 19.088], ["Ru", 0.0, 1.28, 19.279], ["Ru", 0.0, 11.319, 19.881], ["Ru", 0.0, 7.521, 19.934], ["Ru", 1.352, 3.154, 20.5], ["Ru", 0.0, 13.863, 20.671], ["Ru", 1.352, 9.416, 21.211], ["Ru", 1.352, 5.645, 21.299], ["Ru", 0.0, 1.263, 21.914], ["Ru", 1.352, 11.952, 22.039], ["Ru", 0.0, 7.533, 22.589], ["Ru", 0.0, 3.76, 22.699], ["Ru", 0.0, 13.839, 23.292], ["Ru", 0.0, 10.051, 23.398], ["Ru", 1.352, 5.64, 23.955], ["Ru", 1.352, 1.869, 24.082], ["Ru", 1.352, 11.94, 24.658], ["Ru", 1.352, 8.16, 24.765]], "upper_crystal": {"fills_the_heights_above_A": 25.062, "vectors_A": [[2.7041, 0.0, 0.0], [-1.3521, 14.4835, 0.0], [0.0, 6.2952, 0.6892]], "atoms_A": [["Ru", 2.704, 8.823, 16.39], ["Ru", 1.352, 9.447, 18.572]]}}, "notes_on_the_results": {"doubts": ["In the transmission's longer slab r²SCAN leaves a force of 0.19 eV/Å on a relaxed atom."]}, "run_times": ["r²SCAN relaxation between two leads, in our DFT code (112 atoms): 12 s on one H200.", "r²SCAN transmission in our DFT code (160 atoms): 610 s on one H200.", "PBEsol transmission in our DFT code (160 atoms): 472 s on one H200.", "LAK transmission in our DFT code (160 atoms): 1,904 s on one H200."]}